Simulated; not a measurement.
{"formula": "Cs2LiCeI6", "space_group": "Fm-3m", "property": "magnetic ordering temperature, exchange couplings and magnons", "method": {"name": "r²SCAN+U (U = 1 eV on Ce) fit to collinear orders' energies, with a classical Monte Carlo", "program": "The DFT code and UppASD 6.0.2", "known_error": "Our tests had too few crystals with such spins to give its error."}, "notes": ["These values belong to the calculated collinear order, which may well not be the real one, and another order would have others.", "The couplings are from the energies of collinear orders, with the relaxed crystal held. 8 runs were made, in cells of up to 40 atoms. The k-meshes have 6 to 18 points.", "The Curie–Weiss temperature is much rougher than an ordering temperature, and can have the wrong sign where couplings compete.", "With the same couplings, quantum spins S would have mean-field and Curie–Weiss temperatures (S + 1)/S times as large as these classical ones.", "With a U the couplings and magnons may still be too strong. Classical spins order too low, which can hide that in the temperature.", "The remaining notes are on the crystal's structure and ground state.", "In our tests on UO₂, CeO₂ and CeF₃, the gap in r²SCAN+U was about 1 to 3 eV too narrow (against the measured gaps in Chen and Kaltsoyannis, J. Phys. Chem. C 126, 11426, 2022; Lukens et al., Chemical Science, 2023; and Itoh et al., Journal of Luminescence, 2009).", "r²SCAN+U can choose the wrong magnetic order, or give one to a crystal that really has none."], "caution": "Some of these results are doubtful; see the notes after them.", "structure": {"cell": {"a": 12.201}, "sites": [["Cs", "8c", 0.25, 0.25, 0.25], ["Li", "4a", 0, 0, 0], ["Ce", "4b", 0.5, 0.5, 0.5], ["I", "24e", 0.2443, 0, 0]], "relaxed_in": "r²SCAN+U (U = 1 eV on Ce)", "starting_structure": "a calculated one from the Materials Project"}, "values": {"curie_temperature_K": null}, "ground_state": {"method": "r²SCAN+U", "program": "dft", "energy_above_hull_meV_per_atom": 8, "magnetic_order": "ferromagnetic", "kind_of_order_is_decided_in_this_method": false}, "notes_on_the_results": {"notes": ["Because of the f moments of Ce, none of the figures below is given as a value.", "They are fitted to E = −Σ J e·e over pairs of unit vectors, so a positive J favours parallel spins. There is 1 coupling, out to 8.6 Å, which takes in those of longer bonds. The fit misses the energies by 0.00 meV per spin, where those energies span 0.11 meV per spin. The spins are Ce 1.0 μB, by the orders' net moments. Spin–orbit coupling is left out, and the functional describes the f moments of Ce badly, so what follows may be far from the truth. One of the orders lies 0.11 meV per spin below the calculated order.", "The chief couplings in meV, each with the first atom's number of such neighbours: Ce–Ce −0.01 (12 at 8.63 Å).", "All of one atom's couplings add up to: Ce −0.17 meV.", "Cooled in UppASD, the model ends in a spiral or canted state, 0.11 meV per spin below this order. In that state the Ce–Ce pairs at 8.63 Å that are parallel in this order have a mean cosine of −0.33.", "In a classical Monte Carlo (UppASD) the cooled state orders at 0.07 K, against 0.22 K in mean field. That state isn't the collinear order that was calculated. In one direction its order has next to no stiffness, since its layers or chains are hardly coupled or since couplings cancel, and a lone layer or chain of such spins never quite orders. So the Monte Carlo's figure is only an estimate: the temperature at which the order spreads across the finite sample that was simulated, or across one of its layers. Whether and where the real crystal orders would depend on its anisotropy and on quantum fluctuations, which are left out. The Curie–Weiss temperature is −0.65 K for these classical spins.", "The remaining notes are on the crystal's structure and ground state.", "The competing phase LiI in space group P6_3mc has its ions in tetrahedra, and isn't the usual form, which is rock salt.", "The magnetic order is undecided, since the lowest states are too close to rank with confidence. The spins lie 8.6 Å or more apart and hardly couple, so they would be paramagnetic at all but the lowest temperatures."]}, "run_times": {"this_property": ["r²SCAN+U single point, 4 runs (20 atoms, spin-polarised): from 79 s to 2.4 min (both of those: 16 k-points) on 4 vCPUs (Intel Xeon), summing to 7.3 min.", "r²SCAN+U single point, 4 runs (40 atoms, spin-polarised): from 63 s (9 k-points) to 1.9 min (6 k-points) on 16 vCPUs (Intel Xeon), summing to 5.9 min.", "UppASD, classical Heisenberg Monte Carlo temperature scan with the model's ground state (1 spin and 6 couplings per cell, supercells of some thousands of spins): 20 s on 16 vCPUs (Intel Xeon).", "Together these used 2.2 vCPU-hours."]}}